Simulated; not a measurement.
{"formula": "Ba2YTaO6", "space_group": "Fm-3m", "property": "electronic permittivity and Born charges", "method": {"name": "HSE06 perturbation theory, with the ions held, on the structure from r²SCAN", "program": "dft", "known_error": "In our tests of HSE06 on 19 crystals without moments, the electronic permittivity was typically 2% from the measured one, and at worst 35% too low."}, "notes": ["The indices and the reflectance, at normal incidence, hold well below the gap and above the vibrations, and the polarisability is by Clausius and Mossotti's relation.", "Tensors have x along a and y in the plane of a and b, and a Born tensor is that of the atom at its site's listed position, with a row for each direction of the field.", "The values leave out spin–orbit coupling.", "The remaining notes are on the crystal's structure and ground state.", "In a wide-gap oxide of Ti, V, Nb, Ta, Mo or W, the gap in r²SCAN is typically 0 to 15% below the measured edge of absorption, by our tests."], "caution": "Some of these results are doubtful; see the notes after them.", "values": {"electronic_permittivity": 4.05, "refractive_index": 2.01, "principal_refractive_indices": [2.012, 2.012, 2.012], "birefringence": 0.0, "reflectance_below_the_gap": 0.113, "electronic_polarisability_Å3_per_formula_unit": 18.2, "electronic_permittivity_tensor": [[4.05, 0, 0], [0, 4.05, 0], [0, 0, 4.05]], "born_charges_e": [{"site": "Ba", "mean": 2.74}, {"site": "Y", "mean": 4.54}, {"site": "Ta", "mean": 6.56}, {"site": "O", "mean": -2.76, "tensor": [[-4.43, 0, 0], [0, -1.93, 0], [0, 0, -1.93]]}]}, "structure": {"cell": {"a": 8.458}, "sites": [["Ba", "8c", 0.25, 0.25, 0.25], ["Y", "4a", 0, 0, 0], ["Ta", "4b", 0.5, 0.5, 0.5], ["O", "24e", 0.2643, 0, 0]], "relaxed_in": "r²SCAN", "starting_structure": "a calculated one from the Materials Project"}, "ground_state": {"method": "r²SCAN", "program": "dft", "energy_above_hull_meV_per_atom": 0, "magnetic_order": "none"}, "notes_on_the_results": {"notes": ["The structure's stability wasn't tested in HSE06. In r²SCAN a vibration at Γ is imaginary, at 74i cm⁻¹."]}, "run_times": {"this_property": ["HSE06 single point (10 atoms, 16 k-points): 7 s on 16 vCPUs (AMD EPYC).", "HSE06 DFPT permittivity and Born charges with their ground state (10 atoms, 16 k-points, 32-point k-mesh for the field's response in a reduced basis, 2×2×2 k-mesh for the exact exchange in that response): 4.7 min on 16 vCPUs (AMD EPYC).", "Together these used 77 vCPU-minutes."]}}